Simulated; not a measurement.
{"material": "amorphous Al₀.₇Zr₀.₃O₁N₀.₄₃ on GaN", "family": "amorphous insulators on GaN and silicon carbide", "design": {"channel": "GaN", "host": "Al", "guest": "Zr", "share": 0.3, "nitrogen": 0.3}, "what": "one cell of amorphous Al₀.₇Zr₀.₃O₁N₀.₄₃", "formula": "Al35Zr15N21O51", "method": "Quenched from the melt with the learned potential PET-MAD, which also gave the vibrations, and relaxed with its cell in r²SCAN (our DFT code). The gap with vibrations is from one snapshot, so its difference from the gap at rest is noisy. A gap is at Γ. It passes over one filled level for every 20 anions, and up to as many empty ones that are spread over fewer than ten atoms. The optical permittivity is from r²SCAN in VASP.", "check_against_measurements": {"summary": "Barriers for holes were compared with 18 photoemission values from three groups, mostly of simple oxides on GaN. A change of insulator within one group's values was 0.63 eV off, against 1.03 eV for predicting no change, but among the metal oxides alone it was hardly better than predicting no change. Barriers for electrons failed the same check (1.6 eV off, no better than no change), and oxynitrides, the interface's own dipole and the other properties are unchecked.", "properties": {"barrier for holes": {"bar": "missed, with an error in a change of 0.63 eV, where 0.5 was allowed and predicting no change gives 1.03", "least_change_taken_as_resolved": "0.65 eV"}}, "failed": {"barrier for electrons": "an error in a change of 1.63 eV, against a bar of 0.50 and 1.60 for predicting no change"}}, "known_limit": "Against 12 measured cases on GaN and SiC, ten of this method's conduction edges were within about 0.8 eV, as often high as low. MgO's was about 3 eV too low, and that of an oxide of Al and Ti 1.5 eV too high. So a change in the barrier for electrons between insulators was no better than predicting none.", "caveats": ["By our own rule, a cell is partly crystallised if its cations' strongest Bragg peak is over half a perfect crystal's. Glassy ones have 0.15 to 0.4 of it, and some lie between.", "The hybrid's gaps of these glasses can miss those of real films by about 2 eV either way. Silica's is 9.9 eV against a measured 8.9 (Afanas'ev and Stesmans, 2000), and MgO's barriers on GaN are 2.3 eV for holes and 0.1 for electrons, against a measured 1.2 and 2.8 (Supardan and colleagues, 2019)."], "quench_ps": 14.1, "partly_crystallised": false, "density_g_cm3": 3.758, "optical_permittivity_zz": 3.811, "gap_ev": {"r2scan": 3.708, "hse06": 4.625, "dielectric_dependent_pbe0": 5.39, "dielectric_dependent_pbe0_with_vibrations": 4.876}, "cations": {"Al": {"anions_around": 4.171, "median_bond_angstrom": 1.814}, "Zr": {"anions_around": 6.4, "median_bond_angstrom": 2.198}}, "largest_force_left_ev_angstrom": 0.041, "structure_from_learned_potential": {"lattice_angstrom": [[11.496, 0.0, 0.0], [0.0, 11.496, 0.0], [0.0, 0.0, 11.496]], "sites_fractional": [["O", 0.21, 0.9196, 0.8121], ["O", 0.8126, 0.3612, 0.4885], ["O", 0.0675, 0.3555, 0.1029], ["O", 0.4353, 0.3042, 0.133], ["Al", 0.5144, 0.3452, 0.6713], ["O", 0.0369, 0.1223, 0.8438], ["Al", 0.1947, 0.8906, 0.3561], ["O", 0.3549, 0.5208, 0.8436], ["Al", 0.5714, 0.2531, 0.0887], ["N", 0.1795, 0.9163, 0.2074], ["O", 0.6746, 0.7022, 0.1728], ["O", 0.3449, 0.93, 0.0285], ["Al", 0.9001, 0.8517, 0.935], ["N", 0.2042, 0.6961, 0.7926], ["Al", 0.7029, 0.1875, 0.2807], ["O", 0.2972, 0.1317, 0.8929], ["Al", 0.662, 0.4996, 0.0942], ["Al", 0.3476, 0.7815, 0.0761], ["Al", 0.281, 0.5509, 0.2805], ["Al", 0.0811, 0.8259, 0.1251], ["Zr", 0.7097, 0.1204, 0.9438], ["Zr", 0.8703, 0.3463, 0.0963], ["Zr", 0.9219, 0.4782, 0.5883], ["Al", 0.5021, 0.2474, 0.4656], ["O", 0.0481, 0.3739, 0.489], ["Al", 0.1023, 0.2132, 0.1633], ["Zr", 0.7216, 0.9328, 0.4565], ["O", 0.0151, 0.9254, 0.6758], ["Al", 0.1079, 0.0215, 0.7549], ["O", 0.1384, 0.5317, 0.948], ["O", 0.4382, 0.8463, 0.7905], ["Al", 0.658, 0.781, 0.0393], ["O", 0.7415, 0.0769, 0.3769], ["N", 0.6705, 0.1298, 0.1368], ["Zr", 0.0153, 0.6592, 0.3702], ["O", 0.1279, 0.5286, 0.3232], ["Al", 0.6497, 0.5643, 0.6115], ["Al", 0.122, 0.8059, 0.8886], ["N", 0.037, 0.9071, 0.9895], ["N", 0.9715, 0.7294, 0.8332], ["O", 0.8714, 0.3357, 0.7046], ["O", 0.3899, 0.1435, 0.4671], ["Al", 0.2663, 0.6246, 0.9262], ["Al", 0.0169, 0.5681, 0.8603], ["N", 0.5962, 0.8417, 0.3747], ["O", 0.0921, 0.2512, 0.3118], ["O", 0.9412, 0.1114, 0.5145], ["N", 0.8867, 0.4793, 0.905], ["O", 0.5683, 0.6837, 0.6726], ["O", 0.89, 0.8634, 0.5014], ["N", 0.0475, 0.4878, 0.7255], ["Al", 0.9814, 0.0606, 0.9753], ["Zr", 0.5162, 0.6029, 0.8389], ["O", 0.6558, 0.2151, 0.8027], ["O", 0.1959, 0.7456, 0.0258], ["O", 0.8386, 0.9983, 0.9294], ["N", 0.8129, 0.5086, 0.1667], ["O", 0.5906, 0.9131, 0.0443], ["N", 0.5704, 0.4983, 0.2289], ["Zr", 0.5552, 0.6603, 0.3183], ["Zr", 0.7887, 0.6509, 0.8539], ["Al", 0.8379, 0.6709, 0.1504], ["Zr", 0.7284, 0.3858, 0.852], ["N", 0.3167, 0.4022, 0.3457], ["Zr", 0.7415, 0.4445, 0.3395], ["O", 0.6261, 0.7543, 0.8834], ["Al", 0.1854, 0.4426, 0.0619], ["O", 0.1682, 0.7496, 0.407], ["O", 0.2427, 0.1547, 0.124], ["N", 0.5977, 0.462, 0.7284], ["O", 0.419, 0.0749, 0.7041], ["N", 0.4952, 0.1366, 0.9965], ["N", 0.9751, 0.7331, 0.2138], ["O", 0.7948, 0.5775, 0.6683], ["Zr", 0.6151, 0.8463, 0.7302], ["O", 0.3128, 0.8292, 0.5918], ["Al", 0.5463, 0.0341, 0.1175], ["Al", 0.1455, 0.603, 0.667], ["Al", 0.1551, 0.3797, 0.3744], ["Al", 0.937, 0.7843, 0.6656], ["O", 0.7883, 0.8032, 0.7245], ["N", 0.685, 0.344, 0.0297], ["O", 0.6056, 0.0065, 0.8244], ["Al", 0.288, 0.3883, 0.8298], ["Al", 0.2917, 0.1849, 0.7483], ["N", 0.3869, 0.6274, 0.3827], ["Al", 0.3472, 0.2197, 0.0229], ["O", 0.8576, 0.2441, 0.93], ["O", 0.1789, 0.3001, 0.7687], ["Al", 0.2984, 0.8099, 0.74], ["O", 0.1404, 0.9796, 0.4674], ["O", 0.4347, 0.0176, 0.2202], ["O", 0.3421, 0.9106, 0.3972], ["Al", 0.289, 0.01, 0.1512], ["Zr", 0.9976, 0.3182, 0.8111], ["O", 0.2744, 0.3478, 0.9784], ["Al", 0.9986, 0.975, 0.5277], ["O", 0.4568, 0.3857, 0.5342], ["N", 0.8305, 0.2903, 0.2672], ["Zr", 0.4236, 0.0052, 0.8863], ["O", 0.4307, 0.7755, 0.2041], ["O", 0.5761, 0.2213, 0.5982], ["Zr", 0.3137, 0.0168, 0.5433], ["O", 0.6417, 0.5673, 0.4564], ["Al", 0.4647, 0.3763, 0.2653], ["O", 0.2739, 0.5431, 0.1313], ["O", 0.0181, 0.6715, 0.5848], ["O", 0.1992, 0.0976, 0.6578], ["Al", 0.5856, 0.1071, 0.6982], ["N", 0.8121, 0.7483, 0.0097], ["N", 0.5837, 0.2849, 0.3354], ["Al", 0.4609, 0.8902, 0.3053], ["Al", 0.2941, 0.7076, 0.4924], ["O", 0.6366, 0.9823, 0.6069], ["O", 0.3946, 0.3028, 0.7557], ["O", 0.8826, 0.5567, 0.4148], ["Zr", 0.9333, 0.2504, 0.4201], ["O", 0.9853, 0.143, 0.1013], ["N", 0.2653, 0.5726, 0.5738], ["N", 0.6515, 0.5482, 0.9387], ["O", 0.4054, 0.686, 0.9713], ["Al", 0.3605, 0.4901, 0.4812]]}, "structure_after_r2scan": {"lattice_angstrom": [[11.186, 0.006, 0.038], [0.006, 11.507, -0.26], [0.038, -0.26, 11.756]], "sites_fractional": [["O", 0.2041, 0.9202, 0.8131], ["O", 0.8086, 0.3614, 0.4868], ["O", 0.0682, 0.3603, 0.1087], ["O", 0.4316, 0.3013, 0.1382], ["Al", 0.5151, 0.3454, 0.6714], ["O", 0.0316, 0.1158, 0.8434], ["Al", 0.203, 0.8881, 0.3548], ["O", 0.3536, 0.52, 0.8449], ["Al", 0.572, 0.2523, 0.0935], ["N", 0.1906, 0.909, 0.2086], ["O", 0.6639, 0.6839, 0.1589], ["O", 0.3441, 0.9312, 0.0276], ["Al", 0.8956, 0.8537, 0.9489], ["N", 0.2051, 0.6963, 0.7969], ["Al", 0.7027, 0.1874, 0.278], ["O", 0.298, 0.1329, 0.8926], ["Al", 0.6565, 0.5094, 0.1004], ["Al", 0.3462, 0.7856, 0.0817], ["Al", 0.2729, 0.5516, 0.2876], ["Al", 0.08, 0.8258, 0.1286], ["Zr", 0.707, 0.1252, 0.9374], ["Zr", 0.8659, 0.3411, 0.1034], ["Zr", 0.9252, 0.4766, 0.588], ["Al", 0.5062, 0.247, 0.4674], ["O", 0.0469, 0.3668, 0.4899], ["Al", 0.0996, 0.2188, 0.163], ["Zr", 0.7322, 0.9392, 0.4485], ["O", 0.0139, 0.9202, 0.663], ["Al", 0.103, 0.0179, 0.7497], ["O", 0.1387, 0.5316, 0.9504], ["O", 0.4376, 0.845, 0.7904], ["Al", 0.6486, 0.7662, 0.0319], ["O", 0.746, 0.0857, 0.3747], ["N", 0.6774, 0.1321, 0.1327], ["Zr", 0.0028, 0.6732, 0.3724], ["O", 0.1189, 0.5308, 0.3341], ["Al", 0.6474, 0.5633, 0.6099], ["Al", 0.1232, 0.8107, 0.8956], ["N", 0.0367, 0.9106, 0.0004], ["N", 0.9718, 0.7341, 0.8391], ["O", 0.8759, 0.3303, 0.694], ["O", 0.3919, 0.143, 0.4697], ["Al", 0.2665, 0.6286, 0.9259], ["Al", 0.023, 0.5693, 0.8573], ["N", 0.6087, 0.8441, 0.3659], ["O", 0.0879, 0.2498, 0.3098], ["O", 0.9367, 0.1043, 0.5145], ["N", 0.8824, 0.4874, 0.891], ["O", 0.5634, 0.6836, 0.6688], ["O", 0.9026, 0.8607, 0.4588], ["N", 0.0535, 0.4866, 0.7244], ["Al", 0.9819, 0.0618, 0.9746], ["Zr", 0.515, 0.6061, 0.8355], ["O", 0.6507, 0.2181, 0.8027], ["O", 0.1934, 0.7461, 0.0253], ["O", 0.8356, 0.9979, 0.9317], ["N", 0.8154, 0.5069, 0.1688], ["O", 0.5886, 0.9028, 0.0454], ["N", 0.5695, 0.494, 0.2365], ["Zr", 0.5513, 0.6585, 0.3184], ["Zr", 0.7923, 0.649, 0.8511], ["Al", 0.8379, 0.6668, 0.1457], ["Zr", 0.7204, 0.3905, 0.8607], ["N", 0.314, 0.4046, 0.3485], ["Zr", 0.742, 0.4464, 0.3409], ["O", 0.6314, 0.7551, 0.8726], ["Al", 0.1851, 0.4481, 0.0642], ["O", 0.1664, 0.7526, 0.4077], ["O", 0.2398, 0.153, 0.1215], ["N", 0.5989, 0.4658, 0.7301], ["O", 0.4202, 0.0727, 0.7042], ["N", 0.4979, 0.1327, 0.999], ["N", 0.9746, 0.7322, 0.2127], ["O", 0.795, 0.5766, 0.6654], ["Zr", 0.6198, 0.8457, 0.7225], ["O", 0.3074, 0.8339, 0.594], ["Al", 0.5527, 0.0311, 0.1138], ["Al", 0.152, 0.6002, 0.6696], ["Al", 0.1495, 0.3813, 0.3748], ["Al", 0.9485, 0.7777, 0.6829], ["O", 0.7932, 0.8014, 0.712], ["N", 0.6792, 0.3478, 0.0325], ["O", 0.6073, 0.0072, 0.8204], ["Al", 0.2884, 0.3854, 0.8369], ["Al", 0.2931, 0.1812, 0.751], ["N", 0.3847, 0.629, 0.3838], ["Al", 0.346, 0.2191, 0.024], ["O", 0.8549, 0.2519, 0.9246], ["O", 0.1772, 0.2953, 0.777], ["Al", 0.2959, 0.8094, 0.7376], ["O", 0.1465, 0.9839, 0.4624], ["O", 0.4402, 0.0184, 0.2191], ["O", 0.353, 0.9068, 0.3998], ["Al", 0.2911, 0.0122, 0.1522], ["Zr", 0.9929, 0.3185, 0.8065], ["O", 0.2789, 0.3503, 0.982], ["Al", 0.0015, 0.9693, 0.5188], ["O", 0.4577, 0.3861, 0.5377], ["N", 0.8313, 0.2916, 0.2678], ["Zr", 0.4221, 0.003, 0.8864], ["O", 0.4315, 0.7743, 0.2058], ["O", 0.579, 0.2195, 0.5981], ["Zr", 0.3173, 0.0172, 0.5431], ["O", 0.6366, 0.5664, 0.4584], ["Al", 0.4621, 0.3734, 0.2705], ["O", 0.2689, 0.5481, 0.1418], ["O", 0.0222, 0.6696, 0.5936], ["O", 0.1974, 0.0939, 0.6603], ["Al", 0.5866, 0.1069, 0.6956], ["N", 0.8108, 0.743, 0.0115], ["N", 0.5822, 0.2843, 0.3374], ["Al", 0.4694, 0.8934, 0.3007], ["Al", 0.2922, 0.7108, 0.494], ["O", 0.642, 0.9798, 0.6042], ["O", 0.3967, 0.3009, 0.7576], ["O", 0.881, 0.5587, 0.4195], ["Zr", 0.9265, 0.2421, 0.4216], ["O", 0.9791, 0.1529, 0.0957], ["N", 0.2735, 0.5803, 0.5752], ["N", 0.6443, 0.553, 0.9447], ["O", 0.4078, 0.6897, 0.9747], ["Al", 0.3653, 0.4925, 0.481]]}, "run_times": ["r²SCAN and HSE06 on the channel's crystal in our DFT code (4 atoms): 11 s on 16 vCPUs (Intel Xeon).", "melt, quench and vibrations of the glass with PET-MAD, 6 runs (122 atoms): 2,554 to 2,665 s each on 4 vCPUs (AMD EPYC).", "r²SCAN relaxation of the glass in our DFT code, 6 runs (122 atoms): 115 to 336 s each on 16 vCPUs (AMD EPYC, Intel Xeon).", "levels of the glass in our DFT code, once with HSE06 and twice with dielectric-dependent PBE0, 6 runs (122 atoms): 195 to 319 s each on 16 vCPUs (AMD EPYC, Intel Xeon).", "melt and quench of the insulator on the channel with PET-MAD, 10 runs (305 atoms): 1,423 to 2,037 s each on 16 vCPUs (AMD EPYC).", "r²SCAN relaxation of the stack in our DFT code, 10 runs (395 atoms): 333 to 900 s each on 16 vCPUs (AMD EPYC, Intel Xeon)."]}